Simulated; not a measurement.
{"material": "Pm-3m LaSn₃(100) on C2/m Ta₂Te₃(20-1)", "family": "joints between two conductors", "design": {"substrate": "Ta2Te3", "film": "LaSn3", "fit": 1}, "method": "One abrupt interface between two stoichiometric slabs in vacuum, at 0 K, with the film strained to the substrate. Indices are on the axes of each space group's standard setting. Each crystal was relaxed beforehand in r²SCAN+rVV10 in VASP. The learned potential PET-MAD ranked its faces and endings, and with D3 chose the arrangement, and but for magnetic metals and some other magnets set the film's thinning and inner displacements and each slab's far face, which DFT holds as they are. r²SCAN+rVV10 in our DFT code (PAW, 480 eV, dipole correction) relaxed up to 6 Å on each side of the interface, and the same atoms of each slab alone, for up to three pairs of endings. The values are those of the pair with the highest work of separation less the cost of its two cuts, which is the potential's less what the bare slabs gain in DFT.", "check_against_measurements": {"summary": "The works were compared with published values for 30 pairs. The 6 pairs of solid elements, whose values rest on estimated surface energies, were 0.27 J/m² off (root mean square), but the 24 of a metal on a carbide, nitride or boride, mostly measured as liquid drops and then raised by 28% (the median by which the solid metals' calculated surface energies exceed their liquids' measured surface tensions), were 1.3 J/m² too high on average, and their differences hardly beat predicting none (1.15 against 1.26 J/m²). The work functions of 41 faces, nearly all of elements, were 0.31 eV off, and 0.11 eV too low on average. Works between other compounds, and the distance, are unchecked. About a fifth of the library was added after this comparison: most of its magnets, ordered alloys and semimetals, every crystal of over 24 atoms, and those with Pr, Nd or a noble gas.", "properties": {"work of separation": {"bar": "missed, with an error in a change of 1.18 J/m², against a bar of 0.45 and 1.44 for predicting no change", "least_change_taken_as_resolved": "1.45 J/m²"}, "contact potential": {"bar": "missed, with an error in a change of 0.41 eV, against a bar of 0.30 and 0.82 for predicting no change", "least_change_taken_as_resolved": "0.45 eV"}}}, "warnings": ["Nothing tests how far the two crystals would react in time, or whether this interface could be grown. Other faces, endings or oxygen contents can give very different values."], "substrate": {"formula": "Ta2Te3", "space_group": "C2/m", "lattice_lengths_A": [14.65, 3.519, 12.299], "face": "(20-1)", "cells_in_the_ending": 1, "outer_planes_before_relaxing": "Te, Te₂ at 0.8 Å, Ta at 1.9 Å, Ta at 2.3 Å", "on_the_relaxed_bare_face": "each element's outermost atom lies at a depth of 0.0 Å for Te and 2.0 Å for Ta", "bare_work_function_eV": 4.83}, "film": {"formula": "LaSn3", "space_group": "Pm-3m", "lattice_lengths_A": [4.781, 4.781, 4.781], "face": "(100)", "cells_in_the_ending": 1, "outer_planes_before_relaxing": "LaSn, Sn₂ at 2.4 Å", "on_the_relaxed_bare_face": "each element's outermost atom lies at a depth of 0.0 Å for Sn and 0.1 Å for La", "note": "The lattice lengths are the unstrained crystal's, and the bare levels the strained film's.", "bare_work_function_eV": 3.23}, "fit": "6 cells of LaSn₃(100) on 4 of Ta₂Te₃(20-1), with [011] along [010], in 144.6 Å² and 152 atoms; the film is strained by +4.1% and +1.3% in the plane and −2.6% along its normal", "values": {"work_of_separation_J_per_m2": 1.0, "shortest_distance_across_A": 3.16, "contact_potential_eV": -1.6}, "standard_errors": {}, "definitions": {"work_of_separation_J_per_m2": "The energy to part the interface into two relaxed slabs, with the film still strained.", "shortest_distance_across_A": "The shortest distance between an atom of the substrate and one of the film.", "contact_potential_eV": "The film's work function less the substrate's, on the bare faces that join."}, "search": ["the learned potential PET-MAD, with D3's dispersion, relaxed 32 placings of 2 pairs of endings, and has a work of separation of 1.07 J/m² for this one", "Ta₂Te₃ ends, before relaxing and in one cell of its face, in Te, Te₂ at 0.8 Å, Ta at 1.9 Å, Ta at 2.3 Å", "LaSn₃ ends, before relaxing and in one cell of its face, in LaSn, Sn₂ at 2.4 Å"], "other_endings": ["in the same DFT with LaSn₃ ending in Sn₂, LaSn at 2.4 Å, which ranks 0.53 J/m² behind: contact potential −0.45 eV and work of separation 0.47 J/m², with a bare work function of 4.38 eV for LaSn₃ and Sn–Te nearest across (its joined cell's furthest atom, of Sn, moved 0.48 Å)"], "bonding": "shortest distance across 3.16 Å (La–Te, the film's atom first); contacts within 1.17 times their covalent radii and 0.7 Å of both atoms' shortest: La–Te 11.1 per nm² at 3.16–3.87 Å, Sn–Te 1.4 per nm² at 3.20 Å", "structure": {"cell_A": [[-7.038, 0.0, 0.0], [0.0, -20.54, 0.0], [0.0, 0.0, 40.32]], "symbols": "Te Te Te Ta Ta Ta Ta Te Te Te Te Te Te Ta Ta Ta Ta Te Te Te Te Te Te Ta Ta Ta Ta Te Te Te Te Te Te Ta Ta Ta Ta Te Te Te Te Te Te Ta Ta Ta Ta Te Te Te Te Te Te Ta Ta Ta Ta Te Te Te Te Te Te Ta Ta Ta Ta Te Te Te Te Te Te Ta Ta Ta Ta Te Te Te Sn Sn La Sn Sn Sn La Sn Sn Sn La Sn Sn Sn La Sn Sn Sn La Sn Sn Sn La Sn Sn Sn La Sn Sn Sn La Sn Sn Sn La Sn Sn Sn La Sn Sn Sn La Sn Sn Sn La Sn Sn Sn La Sn Sn Sn La Sn Sn Sn La Sn Sn Sn La Sn Sn Sn La Sn Sn Sn La Sn", "substrate_atoms": 80, "positions_from_the_learned_potential_A": [[-5.28, -3.47, 7.12], [-3.52, -0.18, 7.88], [-3.52, -7.05, 7.96], [-3.52, -4.42, 9.07], [-5.28, -1.87, 9.41], [-3.53, -9.2, 9.78], [-5.28, -6.64, 10.1], [-5.28, -4.03, 11.2], [-3.52, -0.62, 11.32], [-3.52, -7.57, 12.04], [-3.52, -3.09, 14.47], [-3.53, -10.03, 15.14], [-5.29, -6.62, 15.2], [-5.28, -4.01, 16.41], [-3.52, -1.46, 16.74], [-5.3, -8.78, 17.02], [-3.55, -6.19, 17.33], [-3.52, -3.62, 18.56], [-5.28, -0.17, 18.64], [-5.36, -7.13, 19.27], [-1.76, -3.47, 7.12], [-0.0, -0.18, 7.88], [-7.04, -7.05, 7.96], [-0.0, -4.42, 9.07], [-1.76, -1.87, 9.41], [-0.01, -9.2, 9.78], [-1.76, -6.64, 10.1], [-1.76, -4.03, 11.2], [-0.01, -0.62, 11.32], [-7.04, -7.57, 12.04], [-0.0, -3.09, 14.47], [-0.01, -10.05, 15.14], [-1.8, -6.62, 15.2], [-1.77, -4.01, 16.41], [-0.0, -1.46, 16.74], [-1.77, -8.77, 17.02], [-0.02, -6.16, 17.28], [-7.04, -3.64, 18.55], [-1.77, -0.18, 18.64], [-1.77, -7.09, 19.27], [-3.52, -13.74, 7.12], [-1.76, -10.45, 7.88], [-1.76, -17.32, 7.96], [-1.76, -14.69, 9.07], [-3.52, -12.14, 9.41], [-1.77, -19.47, 9.78], [-3.52, -16.91, 10.1], [-3.52, -14.3, 11.2], [-1.76, -10.89, 11.32], [-1.76, -17.84, 12.04], [-1.76, -13.36, 14.47], [-1.77, -20.32, 15.17], [-3.49, -16.9, 15.22], [-3.52, -14.27, 16.42], [-1.77, -11.72, 16.71], [-3.51, -19.05, 17.06], [-1.73, -16.43, 17.32], [-1.78, -13.86, 18.61], [-3.52, -10.42, 18.57], [-3.48, -17.27, 19.26], [-7.04, -13.74, 7.12], [-5.28, -10.45, 7.88], [-5.28, -17.32, 7.96], [-5.28, -14.69, 9.07], [-0.0, -12.14, 9.41], [-5.29, -19.47, 9.78], [-0.0, -16.91, 10.1], [-7.04, -14.3, 11.2], [-5.28, -10.89, 11.32], [-5.28, -17.84, 12.04], [-5.28, -13.36, 14.47], [-5.27, -20.31, 15.17], [-7.01, -16.89, 15.21], [-7.04, -14.26, 16.44], [-5.27, -11.72, 16.71], [-0.01, -19.07, 17.03], [-5.25, -16.43, 17.3], [-5.28, -13.87, 18.59], [-0.01, -10.44, 18.58], [-6.98, -17.44, 19.22], [-2.02, -0.24, 33.2], [-1.99, -3.67, 33.2], [-0.26, -1.95, 30.68], [-3.77, -1.94, 31.12], [-2.01, -0.24, 28.47], [-2.01, -3.66, 28.47], [-0.25, -1.95, 26.15], [-3.77, -1.95, 26.15], [-2.02, -0.36, 23.87], [-1.97, -3.64, 23.82], [-0.22, -1.84, 21.39], [-3.75, -2.12, 21.75], [-2.02, -7.09, 33.2], [-1.99, -10.52, 33.2], [-0.26, -8.79, 30.68], [-3.77, -8.79, 31.12], [-2.01, -7.09, 28.47], [-2.01, -10.51, 28.47], [-0.25, -8.8, 26.15], [-3.77, -8.8, 26.15], [-1.96, -7.05, 23.85], [-2.0, -10.55, 23.83], [-0.18, -8.76, 21.58], [-3.71, -8.92, 21.86], [-5.54, -3.66, 33.2], [-5.51, -7.09, 33.2], [-3.78, -5.37, 30.68], [-0.25, -5.37, 31.12], [-5.53, -3.66, 28.47], [-5.53, -7.09, 28.47], [-3.77, -5.37, 26.15], [-0.25, -5.37, 26.15], [-5.5, -3.64, 23.82], [-5.47, -7.08, 23.84], [-3.68, -5.46, 21.51], [-0.19, -5.23, 21.85], [-2.02, -13.93, 33.2], [-1.99, -17.36, 33.2], [-0.26, -15.64, 30.68], [-3.77, -15.64, 31.12], [-2.01, -13.93, 28.47], [-2.01, -17.36, 28.47], [-0.25, -15.64, 26.15], [-3.77, -15.64, 26.15], [-2.05, -13.81, 23.88], [-2.11, -17.32, 23.74], [-0.38, -15.37, 21.58], [-3.9, -15.56, 21.9], [-5.54, -10.51, 33.2], [-5.51, -13.94, 33.2], [-3.78, -12.22, 30.68], [-0.25, -12.21, 31.12], [-5.53, -10.51, 28.47], [-5.53, -13.93, 28.47], [-3.77, -12.22, 26.15], [-0.25, -12.22, 26.15], [-5.49, -10.55, 23.83], [-5.58, -13.8, 23.85], [-3.75, -12.27, 21.37], [-0.23, -12.1, 21.73], [-5.54, -17.36, 33.2], [-5.51, -0.25, 33.2], [-3.78, -19.06, 30.68], [-0.25, -19.06, 31.12], [-5.53, -17.36, 28.47], [-5.53, -0.24, 28.47], [-3.77, -19.07, 26.15], [-0.25, -19.07, 26.15], [-5.59, -17.39, 23.73], [-5.53, -0.37, 23.88], [-3.79, -19.42, 21.55], [-0.31, -19.08, 21.87]], "relaxed_positions_A": [[-5.28, -3.47, 7.12], [-3.52, -0.18, 7.88], [-3.52, -7.05, 7.96], [-3.52, -4.42, 9.07], [-5.28, -1.87, 9.41], [-3.53, -9.2, 9.78], [-5.28, -6.64, 10.1], [-5.28, -4.03, 11.2], [-3.52, -0.62, 11.32], [-3.52, -7.57, 12.04], [-3.52, -3.09, 14.47], [-3.52, -10.07, 15.14], [-5.29, -6.66, 15.22], [-5.29, -4.05, 16.4], [-3.52, -1.46, 16.75], [-5.27, -8.79, 17.03], [-3.55, -6.22, 17.37], [-3.52, -3.62, 18.55], [-5.28, -0.19, 18.66], [-5.36, -7.15, 19.3], [-1.76, -3.47, 7.12], [-0.0, -0.18, 7.88], [-7.04, -7.05, 7.96], [-0.0, -4.42, 9.07], [-1.76, -1.87, 9.41], [-0.01, -9.2, 9.78], [-1.76, -6.64, 10.1], [-1.76, -4.03, 11.2], [-0.01, -0.62, 11.32], [-7.04, -7.57, 12.04], [0.0, -3.09, 14.47], [-0.01, -10.06, 15.14], [-1.8, -6.66, 15.23], [-1.76, -4.04, 16.4], [0.0, -1.47, 16.74], [-1.79, -8.79, 17.04], [-0.02, -6.19, 17.31], [-7.04, -3.63, 18.56], [-1.75, -0.21, 18.66], [-1.77, -7.11, 19.3], [-3.52, -13.74, 7.12], [-1.76, -10.45, 7.88], [-1.76, -17.32, 7.96], [-1.76, -14.69, 9.07], [-3.52, -12.14, 9.41], [-1.77, -19.47, 9.78], [-3.52, -16.91, 10.1], [-3.52, -14.3, 11.2], [-1.76, -10.89, 11.32], [-1.76, -17.84, 12.04], [-1.76, -13.36, 14.47], [-1.76, -20.35, 15.17], [-3.49, -16.94, 15.24], [-3.51, -14.29, 16.43], [-1.75, -11.73, 16.72], [-3.51, -19.08, 17.07], [-1.73, -16.43, 17.33], [-1.76, -13.84, 18.6], [-3.52, -10.47, 18.6], [-3.48, -17.32, 19.25], [-7.04, -13.74, 7.12], [-5.28, -10.45, 7.88], [-5.28, -17.32, 7.96], [-5.28, -14.69, 9.07], [-0.0, -12.14, 9.41], [-5.29, -19.47, 9.78], [-0.0, -16.91, 10.1], [-7.04, -14.3, 11.2], [-5.28, -10.89, 11.32], [-5.28, -17.84, 12.04], [-5.28, -13.36, 14.47], [-5.27, -20.35, 15.17], [-7.01, -16.94, 15.23], [-7.03, -14.27, 16.43], [-5.29, -11.73, 16.72], [0.0, -19.08, 17.05], [-5.25, -16.43, 17.32], [-5.26, -13.84, 18.59], [-0.0, -10.42, 18.6], [-6.98, -17.43, 19.23], [-2.03, -0.25, 33.35], [-2.0, -3.68, 33.35], [-0.27, -1.96, 30.83], [-3.78, -1.96, 31.27], [-2.02, -0.25, 28.62], [-2.02, -3.68, 28.62], [-0.26, -1.96, 26.29], [-3.78, -1.96, 26.29], [-2.03, -0.37, 23.92], [-1.98, -3.66, 23.88], [-0.24, -1.9, 21.43], [-3.76, -2.09, 21.76], [-2.03, -7.1, 33.35], [-2.0, -10.53, 33.35], [-0.27, -8.81, 30.83], [-3.78, -8.8, 31.27], [-2.02, -7.1, 28.62], [-2.02, -10.52, 28.62], [-0.26, -8.81, 26.29], [-3.78, -8.81, 26.29], [-1.99, -7.07, 23.9], [-2.02, -10.55, 23.92], [-0.2, -8.81, 21.64], [-3.74, -8.89, 21.91], [-5.55, -3.68, 33.35], [-5.52, -7.11, 33.35], [-3.79, -5.38, 30.83], [-0.26, -5.38, 31.27], [-5.54, -3.68, 28.62], [-5.54, -7.1, 28.62], [-3.78, -5.39, 26.29], [-0.26, -5.39, 26.29], [-5.49, -3.66, 23.88], [-5.47, -7.09, 23.89], [-3.68, -5.43, 21.5], [-0.19, -5.29, 21.88], [-2.03, -13.95, 33.35], [-2.0, -17.38, 33.35], [-0.27, -15.65, 30.83], [-3.78, -15.65, 31.27], [-2.02, -13.95, 28.62], [-2.02, -17.37, 28.62], [-0.26, -15.66, 26.29], [-3.78, -15.66, 26.29], [-2.06, -13.83, 23.93], [-2.09, -17.35, 23.85], [-0.36, -15.46, 21.67], [-3.87, -15.6, 21.92], [-5.55, -10.52, 33.35], [-5.52, -13.95, 33.35], [-3.79, -12.23, 30.83], [-0.26, -12.23, 31.27], [-5.54, -10.52, 28.62], [-5.54, -13.95, 28.62], [-3.78, -12.23, 26.29], [-0.26, -12.23, 26.29], [-5.52, -10.57, 23.92], [-5.6, -13.83, 23.92], [-3.8, -12.24, 21.48], [-0.28, -12.15, 21.78], [-5.55, -17.37, 33.35], [-5.52, -0.26, 33.35], [-3.79, -19.08, 30.83], [-0.26, -19.07, 31.27], [-5.54, -17.37, 28.62], [-5.54, -0.25, 28.62], [-3.78, -19.08, 26.29], [-0.26, -19.08, 26.29], [-5.59, -17.4, 23.84], [-5.53, -0.39, 23.91], [-3.81, -19.35, 21.64], [-0.31, -19.12, 21.92]], "largest_force_eV_per_A": 0.069}, "run_times": ["structure search with the learned potential PET-MAD and D3 (152 atoms): 135 s on 16 vCPUs (Intel Xeon).", "r²SCAN+rVV10 relaxation of a slab in our DFT code, 5 runs (72 to 152 atoms): 50 to 1,929 s each on 16 vCPUs (AMD EPYC, Intel Xeon).", "r²SCAN+rVV10 single point of a slab in our DFT code, 2 runs (152 atoms): 184 to 231 s each on 60 vCPUs (AMD EPYC).", "r²SCAN+rVV10 single point of a slab in our DFT code, 3 runs (72 to 80 atoms): 100 to 244 s each on 16 vCPUs (Intel Xeon)."]}